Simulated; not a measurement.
{"formula": "YCo2GeB", "space_group": "I4mm", "property": "electric field gradients and quadrupole couplings", "method": {"name": "r²SCAN", "program": "dft", "known_error": "In our tests on 74 crystals, 83 quadrupole couplings of various elements lay typically 10% from the measured ones, and within 25% four times in five, though small ones can be far off."}, "notes": ["The gradients are for atoms at rest. Vzz is the tensor's principal value of largest size. A coupling is the size of eQVzz/h, for the isotope's tabulated quadrupole moment Q (Stone, IAEA, INDC(NDS)-0833, 2021).", "The remaining notes are on the crystal's structure and ground state.", "r²SCAN puts the magnetic metals Cr, Fe and Co too low in energy beside many of their compounds, so one that has been made can seem unstable, most of all where that element is among its competing phases."], "caution": "Some of these results are doubtful; see the notes after them.", "structure": {"cell": {"a": 3.716, "c": 9.754}, "sites": [["Y", "2a", 0, 0, 0], ["Co", "4b", 0, 0.5, 0.2235], ["Ge", "2a", 0, 0, 0.3631], ["B", "2a", 0, 0, 0.6366]], "relaxed_in": "r²SCAN", "starting_structure": "a calculated one from the Open Quantum Materials Database"}, "values": {"sites": {"Y": {"Vzz_1e21_V_per_m2": -3.77, "asymmetry": 0.0}, "Co": {"Vzz_1e21_V_per_m2": 1.63, "asymmetry": 0.17, "isotope": "59Co", "quadrupole_coupling_size_MHz": 16.6, "highest_NQR_line_MHz": 3.54}, "Ge": {"Vzz_1e21_V_per_m2": 4.9, "asymmetry": 0.0, "isotope": "73Ge", "quadrupole_coupling_size_MHz": 23.2, "highest_NQR_line_MHz": 3.87}, "B": {"Vzz_1e21_V_per_m2": 1.33, "asymmetry": 0.0, "Vzz_axis": "along c", "isotope": "11B", "quadrupole_coupling_size_MHz": 1.31, "highest_NQR_line_MHz": 0.654}}}, "ground_state": {"method": "r²SCAN", "program": "dft", "energy_above_hull_meV_per_atom": 68, "magnetic_order": "none"}, "notes_on_the_results": {"notes": ["By Löwdin's projections, B's p orbital along the axis of Vzz holds 0.78 electrons, and the two across it 0.96 each on average. These counts move charge from anions to cations, so they compare only between sites with like neighbours, and to about 0.03 electron. In our tests an imbalance of under 0.2 electron followed the gradient poorly.", "At Y, Co and Ge, a coarser mesh of k-points may change the gradient by up to a quarter, or by 0.04 × 10²¹ V/m² where it is small."]}, "run_times": {"this_property": ["r²SCAN single point with electric field gradients, 2 runs (5 atoms): 30 s (3,087 k-points) and 44 s (6,561 k-points) on 4 vCPUs (AMD EPYC).", "r²SCAN single point (5 atoms, 1,600 k-points): 21 s on 4 vCPUs (AMD EPYC).", "Together these used 6.3 vCPU-minutes."]}}